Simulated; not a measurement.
{"formula": "BaPd2InGa", "space_group": "P4/nmm", "property": "barrier to an atom's migration", "of": {"atom": "Ba", "mechanism": "vacancy", "path": "the easiest that leads in all three directions"}, "method": {"name": "r²SCAN in a supercell, on paths from nudged elastic bands in the learned potential PET-MAD", "program": "The DFT code, with UPET 0.3.1 and ASE 3.30 for the paths", "known_error": ""}, "notes": ["The barrier is the least energy, above the lowest form of one isolated vacancy, at which the hops that were found join into one network in three directions. The energy to make the vacancy, its binding to other defects, and zero-point motion are left out.", "The supercell has 80 atoms and repeats every 13.0 Å, with the crystal's lattice held. The vacancy is neutral, since the crystal is a metal.", "The potential's own figures come from structures that the learned potential PET-MAD relaxed and DFT didn't. The potential was trained on r²SCAN.", "The search follows a limited number of forms and hops, and can miss a lower path.", "Fixed settings of the search for hops, unless a run says otherwise: BFGS relaxes the defect's forms to 0.015 eV/Å or for 150 steps, whichever comes first. Each hop is first relaxed halfway along, in up to 5 of the roomiest ways past the atoms in between. Only hops that may bear on a barrier, and a few more, get a band, by one of those ways. Another way gets one only if its middle lies below that band's top, so a lower way can be missed. A band starts with 5 to 9 images between its ends, and has springs of 1 eV/Å² and the improved tangent. FIRE moves it to 0.3 eV/Å or for 25 steps, and then, with its top image climbing and looser limits for the others, to 0.04 eV/Å or for 80 steps. A band that passes a resting place is split there. A top image that hasn't settled is then moved on its own, by BFGS. A hop is given up if its ends relax to other places, if over 0.12 eV/Å is left on its top image, or if an atom jumps over 2.2 Å between images. In a larger cell BFGS relaxes each form and saddle to 0.01 eV/Å or for 110 steps, with a saddle kept from moving along its unstable mode, or along its band if none is found. It counts as lost there if its fastest atom's distance to one of its 4 nearest neighbours changes by over 0.3 Å. Any band still running 120 minutes into the search is stopped, and so is any relaxation at 180 minutes.", "Fixed settings of the denser bands in PET-MAD: up to 12 hops that still have no saddle, and may decide the easiest path or the barrier that was asked for, get such bands from two starts, and keep the lower. Those have 7 to 35 images between their ends, whatever number the run has set, and springs of 5 eV/Å². FIRE moves them whole for up to 250 steps, and only then do their top images climb, by BFGS. They are given up 220 minutes into the search, and in this potential the search's other two limits on time are 180 minutes longer than usual.", "Fixed settings of DFT's correction of a hop: it takes up to 10 quasi-Newton steps, which start from the potential's force constants and move no atom over 0.2 Å. They end once the next is predicted to change the energy by under 0.02 eV, or 0.06 after the last that is allowed, and that change is added. A saddle whose first forces reach 0.15 eV/Å (rms) is also tested by a step off it, if any step is left."], "caution": "Some of these results are doubtful; see the notes after them.", "structure": {"origin_choice": 2, "cell": {"a": 4.595, "c": 10.77}, "sites": [["Ba", "2c", 0.25, 0.25, 0.2337], ["Pd", "2a", 0.75, 0.25, 0], ["Pd", "2c", 0.25, 0.25, 0.6484], ["In", "2b", 0.75, 0.25, 0.5], ["Ga", "2c", 0.25, 0.25, 0.8925]], "relaxed_in": "r²SCAN", "starting_structure": "a calculated one from the Open Quantum Materials Database"}, "values": {"barrier_in_all_three_directions_eV": 4.01, "hops_calculated_in_DFT": [{"between": "two Ba sites", "length_Å": 6.59, "direction": "along ⟨111⟩", "saddle_above_the_lowest_form_eV": 3.46}, {"between": "two Ba sites", "length_Å": 5.99, "direction": "along ⟨111⟩", "saddle_above_the_lowest_form_eV": 4.01}, {"between": "two Ba sites", "length_Å": 8.84, "saddle_above_the_lowest_form_eV": 4.18}], "neighbours_of_the_moving_atom": {"at_the_limiting_saddle": "4 Pd at 2.91 to 3.17 Å and 5 Ga at 3.40 to 3.72 Å", "nearest_other_atom_there": "Pd at 3.47 Å", "nearest_Pd_there_had_they_not_moved": "2.11 to 2.53 Å", "nearest_Pd_when_it_is_on_its_lattice_site": "8 at 3.41 to 3.49 Å"}, "by_the_learned_potential_alone": {"barrier_in_all_three_directions_without_size_correction_eV": 4.21, "energies_along_the_limiting_hop_without_size_correction_eV": [0.0, 1.21, 2.79, 3.64, 4.11, 4.19, 4.21, 3.89, 2.74, 1.11, 0.0], "limiting_hop_bows_by_Å": 1.3}}, "ground_state": {"method": "r²SCAN", "program": "dft", "energy_above_hull_meV_per_atom": 31, "magnetic_order": "none"}, "notes_on_the_results": {"notes": ["For the vacancy, DFT's energy is that of a structure which the potential relaxed and DFT didn't, since DFT's forces on it were already small. Only hops between Ba's own sites were tried, though in an alloy a path through another element's may be lower.", "The barrier isn't corrected for the strain between the defect and its periodic copies, which is often worth 0.1 eV. The potential's correction, from a cell of 320 atoms (18.4 Å), wasn't applied, since not every form and saddle could be followed into that cell. With the larger cell's energies, the potential's own barrier would go from 4.21 to 4.30 eV. No elastic band was run there, and its forms and saddles were only relaxed again, so one of them may have turned into another.", "On the potential's vacancy and saddle, r²SCAN found forces of 0.06 eV/Å (rms). Relaxing the saddle in r²SCAN moved atoms by up to 0.04 Å. That took 1 step for the saddle.", "Of 6 candidate hops, the potential has a finished band for each. With no correction for the cell's size, it has the limiting hop's top at 4.21 eV. The lowest hops that this calculation left to the potential are one of 4.60 Å along a, with its top at 2.32 eV; one of 6.50 Å along ⟨110⟩, at 3.66 eV; one of 9.26 Å, at 5.29 eV.", "The easiest path, which crosses the crystal in the ab plane, takes 2.07 eV with a size correction, by a calculation that rests partly on structures which only the potential relaxed.", "The potential's own barrier is rough, as any over 3 eV is, since a potential learns few cells that are so squeezed.", "In the supercell the potential has 2.32 eV for the saddle that limits its own easiest path, and on the same structures, with no atom moved, a second potential, PET-OMat, has 2.50 eV."]}, "run_times": {"this_property": ["The learned potential PET-MAD, relaxations and nudged elastic bands for a vacancy's hops, then single points of the smaller cell in PET-OMat (79 atoms, at least 6 paths, minima and saddles relaxed again with 319 atoms): 1.7 h on 16 vCPUs (Intel Xeon).", "The learned potential PET-MAD, finite-difference Hessian to precondition DFT's steps, 4 runs (79 atoms): 41 to 43 s each on 4 vCPUs, summing to 2.8 min.", "r²SCAN single point, 9 runs (79 atoms, 32 k-points): 90 s to 6.5 min each on 16 vCPUs (Intel Xeon), summing to 39 min.", "Together these used 38 vCPU-hours."]}}